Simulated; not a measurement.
{"series": "Hf_ad in monolayer MoS₂", "what_changes": "the biaxial strain", "about": "These values are gathered from the members' own records, and the series may have further members that aren't given here. A pair of members is compared in the methods that have both. The methods disagree on it if two put it in opposite orders, each by more than any stated margin, and it's otherwise too close to tell if one is within that margin. Signs are counted likewise. A percentage is null where the mean size is within the margin. Agreement between methods doesn't show that they're right.", "quantities": [{"quantity": "the neutral defect's formation energy, with every element from its own phase, in eV", "methods_and_checks": ["Plane-wave DFT, of single defects or pairs in free-standing monolayers, in cells of 72 to 252 sites at Γ, with no spin–orbit coupling. Each charge's lowest shape and spin was searched for, and charged cells are corrected to a lone defect. HSE06, r²SCAN+rVV10 and rev-vdW-DF2 are relaxed on their own lattices. The screened hybrid, whose exact exchange follows the sheet's screening, is a single point on HSE06's structure. X_Y is X on a site of Y, v a vacancy, ad an adatom and i an interstitial. The levels missed their lab check, by about 15% of the gap against 12 that were measured on substrates, and ordered those no better than chance. HSE06's type of doping was right in 24 of 26 cases. No formation energy was checked against a measurement."], "members": [{"member": "-2%", "note": "At the charge 0 the same atoms were 2.3 eV lower as another defect, in HSE06, which isn't counted.", "HSE06": 4.09, "r²SCAN+rVV10": 3.85}, {"member": "0%", "note": "At the charge 0 the same atoms were 1.7 eV lower as another defect, in HSE06, which isn't counted.", "HSE06": 3.73, "r²SCAN+rVV10": 3.63, "rev-vdW-DF2": 3.57}, {"member": "+2%", "note": "In HSE06 the neutral adatom has moved one of the sheet's atoms 1.9 Å off its site, so this isn't a plain adatom's value.", "HSE06": 1.9, "r²SCAN+rVV10": 1.94, "rev-vdW-DF2": 1.94}, {"member": "+4%", "note": "In HSE06 the neutral adatom has moved one of the sheet's atoms 1.8 Å off its site, so this isn't a plain adatom's value.", "HSE06": 1.59, "r²SCAN+rVV10": 1.67, "rev-vdW-DF2": 1.7}], "agreement": {"margin": 0.1, "all methods": {"on_each_member's_sign": {"agree": 4, "disagree": 0}, "on_each_pair's_order": {"agree": 6, "disagree": 0}}, "r²SCAN+rVV10 against HSE06": {"on_each_member's_sign": {"agree": 4, "disagree": 0}, "on_each_pair's_order": {"agree": 6, "disagree": 0}, "mean_difference": -0.055, "mean_absolute_difference_as_percent_of_the_mean_size": 4.1, "mean_absolute_difference_in_changes_between_members_as_percent_of_their_mean_size": 11.8}, "rev-vdW-DF2 against HSE06": {"on_each_member's_sign": {"agree": 3, "disagree": 0}, "on_each_pair's_order": {"agree": 3, "disagree": 0}, "mean_difference": -0.00333, "mean_absolute_difference_as_percent_of_the_mean_size": 4.3, "mean_absolute_difference_in_changes_between_members_as_percent_of_their_mean_size": 12.6}}}, {"quantity": "the (+1/0) level, in eV above the middle of each method's own gap", "methods_and_checks": ["Plane-wave DFT, of single defects or pairs in free-standing monolayers, in cells of 72 to 252 sites at Γ, with no spin–orbit coupling. Each charge's lowest shape and spin was searched for, and charged cells are corrected to a lone defect. HSE06, r²SCAN+rVV10 and rev-vdW-DF2 are relaxed on their own lattices. The screened hybrid, whose exact exchange follows the sheet's screening, is a single point on HSE06's structure. X_Y is X on a site of Y, v a vacancy, ad an adatom and i an interstitial. The levels missed their lab check, by about 15% of the gap against 12 that were measured on substrates, and ordered those no better than chance. HSE06's type of doping was right in 24 of 26 cases. No formation energy was checked against a measurement."], "members": [{"member": "-2%", "note": "HSE06's gap is 2.50 eV. At the charge 0 the same atoms were 2.3 eV lower as another defect, in HSE06, which isn't counted.", "HSE06": 0.14, "screened hybrid": 0.12, "r²SCAN+rVV10": 0.01}, {"member": "0%", "note": "HSE06's gap is 2.22 eV. At the charge +1 the same atoms were 1.1 eV lower as another defect, in HSE06, which isn't counted. At the charge 0 the same atoms were 1.7 eV lower as another defect, in HSE06, which isn't counted.", "HSE06": 0.03, "screened hybrid": 0.17, "r²SCAN+rVV10": 0.0, "rev-vdW-DF2": -0.14}, {"member": "+2%", "note": "HSE06's gap is 1.75 eV. In HSE06 the neutral adatom has moved one of the sheet's atoms 1.9 Å off its site, so this isn't a plain adatom's value.", "HSE06": -0.78, "screened hybrid": -0.75, "r²SCAN+rVV10": -0.79, "rev-vdW-DF2": -0.82}, {"member": "+4%", "note": "HSE06's gap is 1.29 eV. In HSE06 the neutral adatom has moved one of the sheet's atoms 1.8 Å off its site, so this isn't a plain adatom's value.", "HSE06": -0.71, "screened hybrid": -0.78, "r²SCAN+rVV10": -0.65, "rev-vdW-DF2": -0.84}], "agreement": {"margin": 0.1, "all methods": {"on_each_member's_sign": {"agree": 2, "disagree": 1, "too_close_to_tell": 1}, "on_each_pair's_order": {"agree": 4, "disagree": 0, "too_close_to_tell": 2}}, "screened hybrid against HSE06": {"on_each_member's_sign": {"agree": 3, "disagree": 0, "too_close_to_tell": 1}, "on_each_pair's_order": {"agree": 4, "disagree": 0, "too_close_to_tell": 2}, "mean_difference": 0.02, "mean_absolute_difference_as_percent_of_the_mean_size": 15.7, "mean_absolute_difference_in_changes_between_members_as_percent_of_their_mean_size": 19.4}, "r²SCAN+rVV10 against HSE06": {"on_each_member's_sign": {"agree": 2, "disagree": 0, "too_close_to_tell": 2}, "on_each_pair's_order": {"agree": 4, "disagree": 0, "too_close_to_tell": 2}, "mean_difference": -0.0275, "mean_absolute_difference_as_percent_of_the_mean_size": 13.9, "mean_absolute_difference_in_changes_between_members_as_percent_of_their_mean_size": 16.9}, "rev-vdW-DF2 against HSE06": {"on_each_member's_sign": {"agree": 2, "disagree": 0, "too_close_to_tell": 1}, "on_each_pair's_order": {"agree": 2, "disagree": 0, "too_close_to_tell": 1}, "mean_difference": -0.113, "mean_absolute_difference_as_percent_of_the_mean_size": 22.4, "mean_absolute_difference_in_changes_between_members_as_percent_of_their_mean_size": 16.0}}}, {"quantity": "the (0/-1) level, in eV above the middle of each method's own gap", "methods_and_checks": ["Plane-wave DFT, of single defects or pairs in free-standing monolayers, in cells of 72 to 252 sites at Γ, with no spin–orbit coupling. Each charge's lowest shape and spin was searched for, and charged cells are corrected to a lone defect. HSE06, r²SCAN+rVV10 and rev-vdW-DF2 are relaxed on their own lattices. The screened hybrid, whose exact exchange follows the sheet's screening, is a single point on HSE06's structure. X_Y is X on a site of Y, v a vacancy, ad an adatom and i an interstitial. The levels missed their lab check, by about 15% of the gap against 12 that were measured on substrates, and ordered those no better than chance. HSE06's type of doping was right in 24 of 26 cases. No formation energy was checked against a measurement."], "members": [{"member": "-2%", "note": "HSE06's gap is 2.50 eV. At the charge 0 the same atoms were 2.3 eV lower as another defect, in HSE06, which isn't counted. At the charge -1 the same atoms were 3.0 eV lower as another defect, in HSE06, which isn't counted.", "HSE06": 1.18, "screened hybrid": 1.12, "r²SCAN+rVV10": 1.05}, {"member": "0%", "note": "HSE06's gap is 2.22 eV. At the charge 0 the same atoms were 1.7 eV lower as another defect, in HSE06, which isn't counted. At the charge -1 the same atoms were 2.5 eV lower as another defect, in HSE06, which isn't counted.", "HSE06": 1.25, "screened hybrid": 1.26, "r²SCAN+rVV10": 1.17, "rev-vdW-DF2": 1.14}, {"member": "+2%", "note": "No such level was found in or near the gap."}, {"member": "+4%", "note": "HSE06's gap is 1.29 eV. In HSE06 the neutral adatom has moved one of the sheet's atoms 1.8 Å off its site, so this isn't a plain adatom's value.", "HSE06": 0.86, "screened hybrid": 1.0, "r²SCAN+rVV10": 0.78, "rev-vdW-DF2": 1.01}], "agreement": {"margin": 0.1, "all methods": {"on_each_member's_sign": {"agree": 3, "disagree": 0}, "on_each_pair's_order": {"agree": 2, "disagree": 0, "too_close_to_tell": 1}}, "screened hybrid against HSE06": {"on_each_member's_sign": {"agree": 3, "disagree": 0}, "on_each_pair's_order": {"agree": 2, "disagree": 0, "too_close_to_tell": 1}, "mean_difference": 0.03, "mean_absolute_difference_as_percent_of_the_mean_size": 6.4, "mean_absolute_difference_in_changes_between_members_as_percent_of_their_mean_size": 51.3}, "r²SCAN+rVV10 against HSE06": {"on_each_member's_sign": {"agree": 3, "disagree": 0}, "on_each_pair's_order": {"agree": 2, "disagree": 0, "too_close_to_tell": 1}, "mean_difference": -0.0967, "mean_absolute_difference_as_percent_of_the_mean_size": 8.8, "mean_absolute_difference_in_changes_between_members_as_percent_of_their_mean_size": 12.8}, "rev-vdW-DF2 against HSE06": {"on_each_member's_sign": {"agree": 2, "disagree": 0}, "on_each_pair's_order": {"agree": 1, "disagree": 0}, "mean_difference": 0.02, "mean_absolute_difference_as_percent_of_the_mean_size": 12.3, "mean_absolute_difference_in_changes_between_members_as_percent_of_their_mean_size": 66.7}}}]}